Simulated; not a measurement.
{"formula": "Mn4Pd5Ag", "space_group": "Pmmm", "property": "Bader charges", "method": {"name": "r²SCAN, with Bader's analysis of the density", "program": "our DFT code", "known_error": "In our tests on over 100 crystals, our DFT code's and VASP's mean charges of an element differed by 0.01 e in the median, and by about 0.3 e at most, in perchlorates, where our DFT code's match a calculation with all the electrons."}, "notes": ["Sites are numbered by element in the order of the structure's list, and are given only where an element's atoms differ by 0.05 e or more.", "A Bader charge is not an oxidation state: in a salt it's usually smaller, and in an alloy it also counts how the atoms share the space.", "Our own script averages the atoms' charges, and gives any maximum of the density on a bond between two like atoms of a non-metal or metalloid to those atoms.", "Electrons between the atoms, as in an electride, count as an atom's unless the density has a maximum there.", "The remaining notes are on the crystal's structure and ground state.", "r²SCAN can give a metal moments that are too large, or that the real one lacks, and can choose the wrong order.", "r²SCAN's large moments on Mn made several metals' volumes over 5% too large in our tests."], "caution": "The crystal's structure or ground state is in some doubt; see the notes after the results.", "structure": {"cell": {"a": 2.872, "b": 3.606, "c": 14.501}, "sites": [["Mn", "2q", 0, 0, 0.099], ["Mn", "2q", 0, 0, 0.2979], ["Pd", "1f", 0.5, 0.5, 0], ["Pd", "2t", 0.5, 0.5, 0.1959], ["Pd", "2t", 0.5, 0.5, 0.3903], ["Ag", "1c", 0, 0, 0.5]], "relaxed_in": "r²SCAN", "starting_structure": "a calculated one from the Alexandria database"}, "values": {"mean_charges_e": {"Mn": 0.81, "Pd": -0.65, "Ag": 0.01}, "charges_of_unlike_sites_e": {"Pd1": -0.77, "Pd2": -0.75, "Pd3": -0.49}, "mean_basin_volumes_Å3": {"Mn": 11.4, "Pd": 17.7, "Ag": 15.9}}, "ground_state": {"method": "r²SCAN", "program": "our DFT code", "energy_above_hull_meV_per_atom": 5, "magnetic_order": "antiferromagnetic"}, "notes_on_the_results": {"notes": ["The remaining notes are on the crystal's structure and ground state.", "The crystal's relaxation began in space group P4/mmm with 10 atoms in the primitive cell, and didn't keep that symmetry.", "Against the structure on which the magnetic orders were first compared, the lowest one's relaxation strains the crystal by up to 12.7%."]}, "run_times": {"this_property": ["Our DFT code, r²SCAN single point with Bader charges (20 atoms, 280 k-points, spin-polarised): 66 s on 16 vCPUs (AMD EPYC)."]}}